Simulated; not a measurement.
{"formula": "Ba7SbSe5", "space_group": "Cmcm", "property": "magnetic moments under pressure", "method": {"name": "r²SCAN+rVV10, from cells of slightly less and more volume with the shape and atoms relaxed, at 0 K", "program": "dft", "known_error": "In our tests of r²SCAN on three strongly magnetic metals, the net moment's fall with pressure was within 12% of the measured one in two of them, but three times too small in YFe₂, and in 29 crystals whose d ln m/d ln V was 1 or more, another meta-GGA found no magnetic order in half, and typically differed by a factor of two in the rest."}, "notes": ["The values leave out spin–orbit coupling.", "The remaining notes are on the crystal's structure and ground state.", "r²SCAN+rVV10 can give a metal moments that are too large, or that the real one lacks, and can choose the wrong order."], "caution": "The crystal's structure or ground state is in some doubt; see the notes after the results.", "structure": {"cell": {"a": 4.737, "b": 15.345, "c": 27.574}, "sites": [["Ba", "4c", 0, 0.4626, 0.25], ["Ba", "8f", 0, 0.0906, 0.6093], ["Ba", "8f", 0, 0.1813, 0.178], ["Ba", "8f", 0, 0.3639, 0.5351], ["Sb", "4c", 0, 0.7962, 0.25], ["Se", "4a", 0, 0, 0], ["Se", "8f", 0, 0.2731, 0.0728], ["Se", "8f", 0, 0.4558, 0.6412]], "relaxed_in": "r²SCAN+rVV10", "starting_structure": "a calculated one from the Alexandria database"}, "values": {"log_moment_slope_with_log_volume": 0.05, "hydrostatic_bulk_modulus_GPa": 33.9}, "ground_state": {"method": "r²SCAN+rVV10", "program": "dft", "energy_above_hull_meV_per_atom": 28, "magnetic_order": "ferromagnetic", "kind_of_order_is_decided_in_this_method": false}, "notes_on_the_results": {"notes": ["With 2% less and more volume (steps of 0.02 in ln V), and the shape and atoms relaxed, in the same magnetic order, the pressure changes by +0.71 and −0.65 GPa, which is a bulk modulus of 33.9 GPa. Each 1% of volume changes a by 0.28%, b by 0.35% and c by 0.37%.", "The integral of the spin density's size, which is 0.08 μB per atom, changes by −0.19% when squeezed and by +0.03% when stretched, so d ln m/d ln V is 0.05. The net moment changes by −0.004 and +0.003 μB per formula unit.", "The remaining notes are on the crystal's structure and ground state.", "The magnetic order is undecided, since a rougher run with opposed spins, which are slight within the atomic spheres, ended near or below parallel spins and wasn't followed up.", "The ground state's bands, in r²SCAN+rVV10, touch or overlap only slightly, and that functional can close a real gap."]}, "run_times": {"this_property": ["r²SCAN+rVV10 relaxation in a fixed cell, 6 runs (26 atoms, 96 k-points, spin-polarised): from 85 s (3 steps) to 5.7 min (4 steps) on 16 vCPUs, summing to 22 min."]}}